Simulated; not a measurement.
{"material": "ZrO2 with In on 6.25% of the cation sites and compensating vacancies on 1.56% of the O sites, as a (001) film at 0% biaxial strain", "series": ["ZrO2 with 2 X on cation sites and 1 anion vacancy, in a cell of 32 formula units, as a (001) film at 0% strain: the element X changes", "Fluorite oxides with 2 In on cation sites and 1 anion vacancy, in a cell of 32 formula units, as a (001) film at 0% strain: the host changes", "ZrO2 with 2 In on cation sites and 1 anion vacancy, in a cell of 32 formula units, as a (001) film: the strain changes"], "method": "Plane-wave PAW DFT in our DFT code, with static nuclei, in a neutral periodic cell of 32 formula units, Zr30In2O63. Structures were searched with the learned potential PET-MAD, which also proposed the steps, and relaxed on r²SCAN+rVV10's forces at the k-point (¼, ¼, ¼). Values in r²SCAN, PBEsol and LDA are each relaxed again in that functional, on its own lattice, and HSE06's are single points on the r²SCAN+rVV10 structures. Energies, gaps and charges are taken on four k-points that include Γ, after a search for lower electronic states, which also tries spin in the main method, and in the others if the gap is narrow. A gap is between the last filled and the first empty level there, a defect's included. The smooth cutoff is centred at 570 eV, or 510 eV in HSE06. The film is a bulk cell with no surfaces, whose plane is held at this strain from the same composition's stress-free polar phase (positive is tensile). It can stretch and shear out of that plane. The polar phase's long axis is a, its polar and spacer layers alternate along b, and its polar axis is c. Space groups are those of the pure oxides. Each phase was tested for a plateau by relaxing its atoms further, towards 0.001 eV/Å, and then its cell if they moved, and any fall of over 0.5 meV per formula unit was kept. The cations are in one fixed quasi-random arrangement. Coordinations are Hoppe's effective ones, with their weighted bond lengths. PET-MAD tried each compensating vacancy or guest anion on each site in turn, separately in each stress-free phase. The search for the tetragonal phase leans against forms in which Hf and Zr lose their eighth bond, and of two searches for a sevenfold phase, one that keeps it whole is preferred to one that half collapses. Each rival phase is clamped to the same plane, in the lowest of the orientations that fit it best. The polar phase has the film's named orientation, and is listed again in its own lowest one, which is the fair match for its rivals. Lattices are in the first one's axes. The orientations that are tried follow the pure phase's shape and symmetry, so with dopants or vacancies an untried one can lie lower. The other methods keep the main one's orientations, which needn't be their lowest, as the functionals differ in how far they favour a denser one. A phase that wasn't found may last in an orientation that fits less well. Two cells' levels are lined up by the mean electrostatic potential at their O atoms. There is no vibrational, surface or interface energy.", "known_errors": ["The checks against measurements give mean differences, for r²SCAN+rVV10 unless another method is named. Our marks were set beforehand. A value's is in brackets, and changes between compositions or stresses have to be within 50% of their size, with 80% going the right way.", "The polar phase's lattice constants, against measured ones of HfO2 with Ce, Y or Zr and of ZrO2: 0.6% off on 16 values (mark 1%). This met our marks.", "The HSE06 gap, against a film of Hf0.5Zr0.5O2: 6% too high on 1 value (mark 10%). This met our marks.", "The tetragonal phase's energy over the monoclinic's at 0 K, against the heats of that change in hot HfO2 and ZrO2: 28% too high on 2 values (mark 30%); the change is 98% off. This missed our marks.", "Whether the dopants with which one lab found a high remanent polarisation (Y, La, Sr, Ba, Nd, Sm and Er) favour polar over monoclinic HfO2, at 6.25%, more than those with a low one (Al, Ga, In, Mg, Co and Ni): 42 of 42 pairs go the right way. This met our marks. The order within either group wasn't tested.", "Which way HfO2's phases move with more Y, Sr, Ba, Mg or Ce, against experiment: 5 of 6 go the right way. This met our marks. The wrong one is Mg's.", "Other dopants weren't checked, nor the effects of vacancies or strain.", "VASP's r²SCAN+rVV10 differs by 6% on 23 energies (of 36 meV per formula unit on average).", "In undoped crystals, on 33 energies (of 47 meV per formula unit on average), the differences from the RPA are 6% for r²SCAN+rVV10, 33% for r²SCAN, 13% for PBEsol, 35% for LDA and 50% for HSE06.", "A doped cell's stress-free phases are searched twice, the second time harder. So a lower form may remain.", "Another quasi-random arrangement of the dopants changed 84 energies between phases by 24% on average, and 28 meV per formula unit at most."], "energy_over_the_polar_phase_meV_per_formula_unit": {"monoclinic (P2₁/c)": {"r²SCAN+rVV10": -27.7, "r²SCAN": -40.7, "PBEsol": -42.9, "LDA": -31.3, "HSE06": -50.5, "methods_agree_on_the_sign": "yes"}, "antipolar orthorhombic (Pbca)": {"r²SCAN+rVV10": -9.6, "r²SCAN": -5.7, "PBEsol": -7.5, "LDA": -9.9, "HSE06": -3.1, "methods_agree_on_the_sign": "yes"}, "tetragonal (P4₂/nmc)": {"r²SCAN+rVV10": 18.6, "r²SCAN": 22.1, "PBEsol": 19.7, "LDA": 8.5, "HSE06": 24.8, "methods_agree_on_the_sign": "yes"}, "best-oriented polar": {"r²SCAN+rVV10": 0.0, "r²SCAN": 0.0, "PBEsol": 0.0, "LDA": 0.0, "HSE06": 0.0, "methods_agree_on_the_sign": "too close to tell"}}, "lowest_of_these": {"r²SCAN+rVV10": "monoclinic", "r²SCAN": "monoclinic", "PBEsol": "monoclinic", "LDA": "monoclinic", "HSE06": "monoclinic"}, "changes": {"from": "ZrO2 with In on 6.25% of the cation sites and compensating vacancies on 1.56% of the O sites, stress-free", "the monoclinic (P2₁/c) phase's energy over that of the polar phase in the film's named orientation, in meV per formula unit": {"r²SCAN+rVV10": 4.7, "r²SCAN": 7.2, "PBEsol": 5.6, "LDA": 4.4, "HSE06": 9.7, "methods_agree_on_the_sign": "yes"}, "the antipolar orthorhombic (Pbca) phase's energy over that of the polar phase in the film's named orientation, in meV per formula unit": {"r²SCAN+rVV10": 1.1, "r²SCAN": 1.4, "PBEsol": 0.9, "LDA": 0.5, "HSE06": 1.2, "methods_agree_on_the_sign": "too close to tell"}, "the tetragonal (P4₂/nmc) phase's energy over that of the polar phase in the film's named orientation, in meV per formula unit": {"r²SCAN+rVV10": 6.2, "r²SCAN": 4.5, "PBEsol": 6.9, "LDA": 12.2, "HSE06": 5.6, "methods_agree_on_the_sign": "yes"}, "the polar phase's gap, in eV": {"r²SCAN+rVV10": 0.01, "r²SCAN": 0.0, "PBEsol": 0.01, "LDA": 0.01, "HSE06": 0.01, "methods_agree_on_the_sign": "too close to tell"}, "the polar phase's last filled and first empty levels, in eV": {"HSE06": [0.0, 0.0]}}, "phases": {"polar orthorhombic (Pca2₁)": {"search": "PET-MAD relaxed 17 starts, of which 17 kept this phase, and r²SCAN+rVV10 refined 1.", "r²SCAN+rVV10": {"a_b_c_A": [5.269, 5.069, 5.1], "angles_deg": [90.2, 89.9, 90.0], "volume_per_cation_site_A3": 34.05, "by_element": {"In": {"coordination": 6.2, "bond_A": 2.185, "bader_charge_e": 2.0}, "Zr": {"coordination": 6.7, "bond_A": 2.144, "bader_charge_e": 2.69}, "O": {"coordination": 3.4, "bond_A": 2.145, "bader_charge_e": -1.34}}, "mean_anion_shifts_from_fluorite_A": {"tetragonal_along_a": 0.342, "polar_along_c": 0.267, "antipolar_along_c": 0.263}, "mean_stress_in_the_plane_GPa": 0.0, "rms_shift_from_the_pure_phase_A": 0.09}, "r²SCAN": {"a_b_c_A": [5.285, 5.08, 5.114], "angles_deg": [90.2, 89.9, 90.0]}, "PBEsol": {"a_b_c_A": [5.257, 5.06, 5.089], "angles_deg": [90.2, 89.9, 90.0]}, "LDA": {"a_b_c_A": [5.212, 5.025, 5.049], "angles_deg": [90.2, 89.9, 90.0]}, "gap_eV": {"r²SCAN+rVV10": 3.85, "r²SCAN": 3.9, "PBEsol": 3.42, "LDA": 3.41, "HSE06": 4.96}, "lowest_sites_found": [{"what": "anion vacancy", "bonded_sites": ["In", "Zr", "Zr"], "nearest_dopant_A": 2.2}]}, "monoclinic (P2₁/c)": {"search": "PET-MAD relaxed 20 starts, of which 20 kept this phase, and r²SCAN+rVV10 refined 2.", "r²SCAN+rVV10": {"a_b_c_A": [5.269, 5.069, 5.29], "angles_deg": [98.5, 90.0, 90.0], "volume_per_cation_site_A3": 34.93, "by_element": {"In": {"coordination": 6.1, "bond_A": 2.174, "bader_charge_e": 2.0}, "Zr": {"coordination": 6.6, "bond_A": 2.139, "bader_charge_e": 2.68}, "O": {"coordination": 3.4, "bond_A": 2.14, "bader_charge_e": -1.34}}, "mean_stress_in_the_plane_GPa": -0.7}, "r²SCAN": {"a_b_c_A": [5.285, 5.08, 5.32], "angles_deg": [98.7, 90.0, 90.0]}, "PBEsol": {"a_b_c_A": [5.257, 5.06, 5.297], "angles_deg": [98.9, 90.0, 90.0]}, "LDA": {"a_b_c_A": [5.212, 5.025, 5.25], "angles_deg": [98.8, 90.0, 90.0]}, "gap_eV": {"r²SCAN+rVV10": 3.82, "r²SCAN": 3.86, "PBEsol": 3.35, "LDA": 3.35, "HSE06": 4.92}, "last_filled_and_first_empty_levels'_shifts_from_the_polar_phase_eV": {"HSE06": [-0.09, -0.13]}, "lowest_sites_found": [{"what": "anion vacancy", "bonded_sites": ["In", "Zr", "Zr"], "nearest_dopant_A": 2.1}]}, "antipolar orthorhombic (Pbca)": {"search": "PET-MAD relaxed 18 starts, of which 17 kept this phase, and r²SCAN+rVV10 refined 2.", "r²SCAN+rVV10": {"a_b_c_A": [5.269, 5.069, 5.048], "angles_deg": [89.8, 90.3, 90.0], "volume_per_cation_site_A3": 33.7, "by_element": {"In": {"coordination": 6.3, "bond_A": 2.183, "bader_charge_e": 2.01}, "Zr": {"coordination": 6.8, "bond_A": 2.146, "bader_charge_e": 2.69}, "O": {"coordination": 3.4, "bond_A": 2.146, "bader_charge_e": -1.34}}, "mean_stress_in_the_plane_GPa": -0.9}, "r²SCAN": {"a_b_c_A": [5.285, 5.08, 5.059], "angles_deg": [89.8, 90.3, 90.0]}, "PBEsol": {"a_b_c_A": [5.257, 5.06, 5.038], "angles_deg": [89.8, 90.3, 90.0]}, "LDA": {"a_b_c_A": [5.212, 5.025, 5.003], "angles_deg": [89.8, 90.3, 90.0]}, "gap_eV": {"r²SCAN+rVV10": 3.82, "r²SCAN": 3.89, "PBEsol": 3.42, "LDA": 3.41, "HSE06": 4.95}, "last_filled_and_first_empty_levels'_shifts_from_the_polar_phase_eV": {"HSE06": [-0.12, -0.13]}, "lowest_sites_found": [{"what": "anion vacancy", "bonded_sites": ["In", "Zr", "Zr"], "nearest_dopant_A": 2.1}]}, "tetragonal (P4₂/nmc)": {"search": "PET-MAD relaxed 17 starts, of which 17 kept this phase, and r²SCAN+rVV10 refined 2.", "r²SCAN+rVV10": {"a_b_c_A": [5.269, 5.069, 5.082], "angles_deg": [89.8, 89.8, 90.0], "volume_per_cation_site_A3": 33.94, "by_element": {"In": {"coordination": 6.0, "bond_A": 2.196, "bader_charge_e": 2.0}, "Zr": {"coordination": 6.4, "bond_A": 2.148, "bader_charge_e": 2.69}, "O": {"coordination": 3.2, "bond_A": 2.15, "bader_charge_e": -1.34}}, "mean_stress_in_the_plane_GPa": 1.5, "rms_shift_from_the_pure_phase_A": 0.09, "share_of_Hf_and_Zr_with_eight_bonds_of_those_that_vacancies_allow": 1}, "r²SCAN": {"a_b_c_A": [5.285, 5.08, 5.097], "angles_deg": [89.9, 89.6, 90.0]}, "PBEsol": {"a_b_c_A": [5.257, 5.06, 5.071], "angles_deg": [89.9, 89.8, 90.0]}, "LDA": {"a_b_c_A": [5.212, 5.025, 5.027], "angles_deg": [89.9, 89.9, 90.0]}, "gap_eV": {"r²SCAN+rVV10": 4.07, "r²SCAN": 4.08, "PBEsol": 3.53, "LDA": 3.57, "HSE06": 5.15}, "last_filled_and_first_empty_levels'_shifts_from_the_polar_phase_eV": {"HSE06": [-0.13, 0.06]}, "lowest_sites_found": [{"what": "anion vacancy", "bonded_sites": ["In", "Zr", "Zr", "Zr"], "nearest_dopant_A": 2.1}]}, "best-oriented polar": {"search": "PET-MAD relaxed 18 starts, of which 18 kept this phase, and r²SCAN+rVV10 refined 2.", "r²SCAN+rVV10": {"a_b_c_A": [5.269, 5.069, 5.1], "angles_deg": [90.2, 89.9, 90.0], "volume_per_cation_site_A3": 34.05, "by_element": {"In": {"coordination": 6.2, "bond_A": 2.185, "bader_charge_e": 2.0}, "Zr": {"coordination": 6.7, "bond_A": 2.144, "bader_charge_e": 2.69}, "O": {"coordination": 3.4, "bond_A": 2.145, "bader_charge_e": -1.34}}, "mean_stress_in_the_plane_GPa": 0.0}, "r²SCAN": {"a_b_c_A": [5.285, 5.08, 5.114], "angles_deg": [90.2, 89.9, 90.0]}, "PBEsol": {"a_b_c_A": [5.257, 5.06, 5.089], "angles_deg": [90.2, 89.9, 90.0]}, "LDA": {"a_b_c_A": [5.212, 5.025, 5.049], "angles_deg": [90.2, 89.9, 90.0]}, "gap_eV": {"r²SCAN+rVV10": 3.85, "r²SCAN": 3.9, "PBEsol": 3.42, "LDA": 3.41, "HSE06": 4.96}, "last_filled_and_first_empty_levels'_shifts_from_the_polar_phase_eV": {"HSE06": [0.0, 0.0]}}, "non-polar orthorhombic (Pbcn)": {"not_found": "It wasn't found without stress, so it wasn't tried as a film."}}, "r²SCAN+rVV10_structure_of_the_polar_phase": {"cell_A": [[10.538, 0.0, 0.0], [0.0, 10.138, 0.0], [0.015, -0.038, 10.2]], "fractional_positions": {"In": "0.0107 0.0128 0.9869; 0.2343 0.5035 0.2550", "Zr": "0.0156 0.0085 0.4980; 0.9860 0.2391 0.2481; 0.9843 0.2414 0.7493; 0.0167 0.5081 0.9992; 0.0151 0.5034 0.5062; 0.9753 0.7212 0.2591; 0.9859 0.7432 0.7500; 0.2519 0.0160 0.2578; 0.2352 0.0096 0.7514; 0.2652 0.2420 0.0031; 0.2668 0.2446 0.5046; 0.2349 0.5091 0.7503; 0.2619 0.7415 0.9985; 0.2627 0.7402 0.4973; 0.5162 0.0078 0.9984; 0.5181 0.0088 0.5008; 0.4876 0.2453 0.2506; 0.4851 0.2429 0.7521; 0.5133 0.5125 0.9972; 0.5144 0.5102 0.4993; 0.4825 0.7410 0.2480; 0.4832 0.7427 0.7486; 0.7365 0.0091 0.2464; 0.7349 0.0098 0.7486; 0.7644 0.2436 0.9995; 0.7664 0.2417 0.4976; 0.7297 0.5055 0.2476; 0.7344 0.5089 0.7497; 0.7674 0.7427 0.9983; 0.7634 0.7435 0.5022", "O": "0.1343 0.1153 0.1292; 0.1200 0.1445 0.3759; 0.1346 0.1418 0.6245; 0.1196 0.1531 0.8729; 0.0667 0.4047 0.1743; 0.1831 0.4087 0.4451; 0.0654 0.4111 0.6860; 0.1859 0.4122 0.9339; 0.1192 0.6641 0.1255; 0.1118 0.6380 0.3812; 0.1353 0.6443 0.6273; 0.1158 0.6410 0.8745; 0.1719 0.9005 0.4073; 0.0687 0.9082 0.6723; 0.1807 0.9055 0.9236; 0.3916 0.1062 0.1279; 0.3716 0.1097 0.3802; 0.3867 0.1067 0.6282; 0.3656 0.1064 0.8786; 0.3150 0.3288 0.1845; 0.4347 0.3418 0.4313; 0.3164 0.3394 0.6843; 0.4318 0.3412 0.9322; 0.3836 0.6110 0.1218; 0.3666 0.6096 0.3754; 0.3834 0.6077 0.6242; 0.3660 0.6074 0.8730; 0.3101 0.8461 0.1739; 0.4266 0.8480 0.4222; 0.3174 0.8439 0.6726; 0.4312 0.8424 0.9256; 0.6361 0.1440 0.1254; 0.6188 0.1428 0.3749; 0.6358 0.1448 0.6254; 0.6139 0.1434 0.8757; 0.5640 0.4122 0.1773; 0.6821 0.4091 0.4282; 0.5655 0.4109 0.6808; 0.6817 0.4105 0.9289; 0.6336 0.6460 0.1250; 0.6141 0.6452 0.3745; 0.6338 0.6437 0.6252; 0.6155 0.6461 0.8743; 0.5719 0.9062 0.1767; 0.6826 0.9082 0.4264; 0.5682 0.9082 0.6763; 0.6838 0.9099 0.9284; 0.8849 0.1062 0.1229; 0.8682 0.1037 0.3731; 0.8847 0.1067 0.6224; 0.8600 0.1140 0.8690; 0.8148 0.3369 0.1828; 0.9344 0.3381 0.4279; 0.8176 0.3435 0.6752; 0.9318 0.3428 0.9293; 0.8770 0.5982 0.1272; 0.8633 0.6023 0.3765; 0.8841 0.6085 0.6263; 0.8652 0.6065 0.8759; 0.8378 0.8465 0.1756; 0.9303 0.8395 0.4271; 0.8174 0.8427 0.6770; 0.9305 0.8380 0.9245"}}, "run_times": ["one phase's search with PET-MAD, and its r²SCAN+rVV10 relaxations in our DFT code, 10 runs (95 atoms): 459 to 3,165 s each on 8 vCPUs (AMD EPYC, Intel Xeon).", "tighter r²SCAN+rVV10 relaxations of the phases in our DFT code, 6 runs (95 atoms): 50 to 117 s each on 8 vCPUs (AMD EPYC 9755, Intel Xeon).", "one phase's r²SCAN+rVV10 relaxations in our DFT code as a clamped film, with starts and steps from PET-MAD, 5 runs (95 atoms): 103 to 295 s each on 8 vCPUs (AMD EPYC, AMD EPYC 9755, Intel Xeon).", "r²SCAN+rVV10 single points in our DFT code, with a search for lower electronic states and Bader charges (95 atoms): 1,443 s on 8 vCPUs (AMD EPYC 9755).", "the phases, bands and saddle relaxed again in r²SCAN, in our DFT code, with steps from PET-MAD (95 atoms): 1,678 s on 8 vCPUs (AMD EPYC 9755).", "tighter r²SCAN relaxations of the phases in our DFT code (95 atoms): 335 s on 8 vCPUs (AMD EPYC 9755).", "r²SCAN single points in our DFT code, with a search for lower electronic states (95 atoms): 918 s on 8 vCPUs (AMD EPYC 9755).", "the phases, bands and saddle relaxed again in PBEsol, in our DFT code, with steps from PET-MAD (95 atoms): 1,046 s on 8 vCPUs (AMD EPYC 9755).", "tighter PBEsol relaxations of the phases in our DFT code (95 atoms): 189 s on 8 vCPUs (AMD EPYC 9755).", "PBEsol single points in our DFT code, with a search for lower electronic states (95 atoms): 225 s on 8 vCPUs (AMD EPYC 9755).", "the phases, bands and saddle relaxed again in LDA, in our DFT code, with steps from PET-MAD (95 atoms): 1,145 s on 8 vCPUs (AMD EPYC 9755).", "tighter LDA relaxations of the phases in our DFT code (95 atoms): 149 s on 8 vCPUs (AMD EPYC 9755).", "LDA single points in our DFT code, with a search for lower electronic states (95 atoms): 140 s on 8 vCPUs (AMD EPYC 9755).", "HSE06 single points in our DFT code, with a search for lower electronic states (95 atoms): 57 s on one H100."]}